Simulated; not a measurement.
{"formula": "HgZnTe2", "space_group": "P-4m2", "property": "Bader charges", "method": {"name": "r²SCAN+rVV10, with Bader's analysis of the density", "program": "our DFT code", "known_error": "In our tests on over 100 crystals, our DFT code's and VASP's mean charges of an element differed by 0.01 e in the median, and by about 0.3 e at most, in perchlorates, where our DFT code's match a calculation with all the electrons."}, "notes": ["A Bader charge is not an oxidation state: in a salt it's usually smaller, and in an alloy it also counts how the atoms share the space.", "Our own script averages the atoms' charges, and gives any maximum of the density on a bond between two like atoms of a non-metal or metalloid to those atoms.", "The values leave out spin–orbit coupling.", "The remaining notes are on the crystal's structure and ground state.", "The ground state's two gaps alone don't show whether spin–orbit coupling has inverted the bands.", "Without spin–orbit coupling, a narrow gap in r²SCAN+rVV10 of a compound of Sb, Te, Hg or Tl can be too wide as well as too narrow.", "With spin–orbit coupling a gap in r²SCAN+rVV10 is usually too narrow, unless the bands are inverted, so it needn't be nearer the real one than the gap without."], "structure": {"cell": {"a": 4.439, "c": 6.341}, "sites": [["Hg", "1a", 0, 0, 0], ["Zn", "1c", 0.5, 0.5, 0.5], ["Te", "2g", 0, 0.5, 0.2717]], "relaxed_in": "r²SCAN+rVV10", "starting_structure": "a calculated one from the Materials Project"}, "values": {"mean_charges_e": {"Hg": 0.16, "Zn": 0.6, "Te": -0.38}, "mean_basin_volumes_Å3": {"Hg": 29.1, "Zn": 17.3, "Te": 39.3}}, "ground_state": {"method": "r²SCAN+rVV10", "program": "our DFT code", "energy_above_hull_meV_per_atom": 11, "magnetic_order": "none"}, "notes_on_the_results": {"notes": ["The remaining notes are on the crystal's structure and ground state.", "Another structure of this formula, one built by analogy in space group I-42d, lies 8 meV per atom below the crystal."]}, "run_times": {"this_property": ["Our DFT code, r²SCAN+rVV10 single point with Bader charges (4 atoms, 294 k-points): 13 s on 4 vCPUs (Intel Xeon)."]}}